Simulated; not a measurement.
{"formula": "Mg3MnO2(BO3)2", "space_group": "C2/m", "property": "infrared spectrum", "method": {"name": "r²SCAN+U (U = 1.7 eV on Mn), from the harmonic vibrations at Γ and the Born charges, with those charges from Berry phases, and with the electronic permittivity in HSE06", "program": "dft", "known_error": "In our tests of r²SCAN on 200 measured infrared and Raman lines of 41 crystals, half of the frequencies were within 1.6% and nine in ten within 7%, soft ones worst, but no intensity was compared with a measurement; none of those tests was on a magnet."}, "notes": ["In our tests HSE06's electronic permittivity was 5% below the measured one in MnO, and 7 to 25% below PBEsol+U's in four oxides.", "By symmetry, the optical modes are 12Ag + 6Bg, seen in Raman spectra alone; and 7Au + 14Bu, seen in infrared spectra alone.", "Only a few kinds of bond are examined in naming a mode's motion, so it may also stretch others.", "The lines are at their harmonic, transverse frequencies. Stability away from Γ wasn't calculated. Intensities are areas, averaged over directions and for a mole of the formula as it's written. A relative one has the largest as 100, and is null where symmetry forbids the line. Brackets give the direction of the field that is absorbed. Only the main shares of the kinetic energy are given.", "The remaining notes are on the crystal's structure and ground state.", "In our tests on oxides, the gap in r²SCAN with a U missed measured ones by 0.5 eV on average, and was about as often too wide as too narrow.", "r²SCAN+U can choose the wrong magnetic order, or give one to a crystal that really has none."], "caution": "Some of these results are doubtful; see the notes after them.", "structure": {"cell": {"a": 16.804, "b": 3.001, "c": 5.189, "beta": 90.85}, "sites": [["Mg", "2a", 0, 0, 0], ["Mg", "4i", 0.1839, 0, 0.3351], ["Mn", "2d", 0, 0.5, 0.5], ["B", "4i", 0.352, 0, 0.1626], ["O", "4i", 0.0567, 0, 0.3537], ["O", "4i", 0.3088, 0, 0.3815], ["O", "4i", 0.3244, 0, 0.92], ["O", "4i", 0.4376, 0, 0.1851]], "relaxed_in": "r²SCAN+U (U = 1.7 eV on Mn)", "starting_structure": "a guess, made by putting other elements into another crystal's structure, and relaxing or resizing it with learned potentials"}, "values": {"infrared_active_lines": 21, "strongest_line_cm-1": 1432, "its_intensity_km_per_mol": 2171, "total_intensity_km_per_mol": 11128, "highest_polar_longitudinal_frequency_cm-1": 1519, "lines": [{"frequency_cm-1": 96, "symmetry": "Au (∥ b)", "relative_intensity": 2, "raman_active": false, "kinetic_energy": "O 45%, Mg 32%, Mn 21%"}, {"frequency_cm-1": 164, "symmetry": "Bg", "relative_intensity": null, "raman_active": true, "kinetic_energy": "Mg 48%, O 45%"}, {"frequency_cm-1": 177, "symmetry": "Bu (⊥ b)", "relative_intensity": 0, "raman_active": false, "kinetic_energy": "O 44%, Mg 30%, Mn 22%"}, {"frequency_cm-1": 180, "symmetry": "Ag", "relative_intensity": null, "raman_active": true, "kinetic_energy": "O 47%, Mg 44%"}, {"frequency_cm-1": 228, "symmetry": "Bu (⊥ b)", "relative_intensity": 6, "raman_active": false, "kinetic_energy": "Mg 41%, Mn 30%, O 28%"}, {"frequency_cm-1": 257, "symmetry": "Au (∥ b)", "relative_intensity": 2, "raman_active": false, "kinetic_energy": "Mg 39%, Mn 37%, O 23%"}, {"frequency_cm-1": 260, "symmetry": "Au (∥ b)", "relative_intensity": 0, "raman_active": false, "kinetic_energy": "O 88%", "motion": "turns BO₃ groups"}, {"frequency_cm-1": 284, "symmetry": "Bg", "relative_intensity": null, "raman_active": true, "kinetic_energy": "O 95%", "motion": "turns BO₃ groups"}, {"frequency_cm-1": 294, "symmetry": "Bu (⊥ b)", "relative_intensity": 24, "raman_active": false, "kinetic_energy": "Mg 63%, O 29%"}, {"frequency_cm-1": 305, "symmetry": "Ag", "relative_intensity": null, "raman_active": true, "kinetic_energy": "O 64%, Mg 27%"}, {"frequency_cm-1": 315, "symmetry": "Bu (⊥ b)", "relative_intensity": 1, "raman_active": false, "kinetic_energy": "O 42%, Mg 40%, Mn 16%"}, {"frequency_cm-1": 322, "symmetry": "Bg", "relative_intensity": null, "raman_active": true, "kinetic_energy": "O 94%", "motion": "turns BO₃ groups"}, {"frequency_cm-1": 323, "symmetry": "Ag", "relative_intensity": null, "raman_active": true, "kinetic_energy": "Mg 58%, O 34%"}, {"frequency_cm-1": 362, "symmetry": "Ag", "relative_intensity": null, "raman_active": true, "kinetic_energy": "O 86%", "motion": "turns BO₃ groups"}, {"frequency_cm-1": 377, "symmetry": "Bu (⊥ b)", "relative_intensity": 14, "raman_active": false, "kinetic_energy": "O 53%, Mg 36%", "motion": "stretches Mg–O"}, {"frequency_cm-1": 394, "symmetry": "Au (∥ b)", "relative_intensity": 91, "raman_active": false, "kinetic_energy": "O 43%, Mg 41%", "motion": "stretches Mg–O"}, {"frequency_cm-1": 411, "symmetry": "Au (∥ b)", "relative_intensity": 9, "raman_active": false, "kinetic_energy": "O 58%, Mg 28%", "motion": "stretches Mg–O and Mn–O"}, {"frequency_cm-1": 414, "symmetry": "Bg", "relative_intensity": null, "raman_active": true, "kinetic_energy": "Mg 51%, O 42%", "motion": "stretches Mg–O"}, {"frequency_cm-1": 420, "symmetry": "Au (∥ b)", "relative_intensity": 15, "raman_active": false, "kinetic_energy": "O 73%, Mg 25%", "motion": "stretches Mg–O"}, {"frequency_cm-1": 425, "symmetry": "Bu (⊥ b)", "relative_intensity": 61, "raman_active": false, "kinetic_energy": "Mg 63%, O 32%", "motion": "stretches Mg–O"}, {"frequency_cm-1": 428, "symmetry": "Ag", "relative_intensity": null, "raman_active": true, "kinetic_energy": "O 86%", "motion": "stretches Mg–O"}, {"frequency_cm-1": 443, "symmetry": "Bu (⊥ b)", "relative_intensity": 13, "raman_active": false, "kinetic_energy": "Mg 56%, O 26%, Mn 16%", "motion": "stretches Mg–O"}, {"frequency_cm-1": 448, "symmetry": "Ag", "relative_intensity": null, "raman_active": true, "kinetic_energy": "O 49%, Mg 46%", "motion": "stretches Mg–O"}, {"frequency_cm-1": 451, "symmetry": "Bg", "relative_intensity": null, "raman_active": true, "kinetic_energy": "O 100%", "motion": "stretches Mn–O"}, {"frequency_cm-1": 519, "symmetry": "Bu (⊥ b)", "relative_intensity": 26, "raman_active": false, "kinetic_energy": "O 68%, Mn 26%", "motion": "stretches Mg–O"}, {"frequency_cm-1": 583, "symmetry": "Bu (⊥ b)", "relative_intensity": 5, "raman_active": false, "kinetic_energy": "O 70%, Mn 21%", "motion": "stretches Mn–O and Mg–O"}, {"frequency_cm-1": 595, "symmetry": "Ag", "relative_intensity": null, "raman_active": true, "kinetic_energy": "O 97%", "motion": "stretches Mn–O and Mg–O"}, {"frequency_cm-1": 649, "symmetry": "Ag", "relative_intensity": null, "raman_active": true, "kinetic_energy": "O 88%", "motion": "bends BO₃ groups"}, {"frequency_cm-1": 655, "symmetry": "Bu (⊥ b)", "relative_intensity": 2, "raman_active": false, "kinetic_energy": "O 88%", "motion": "bends BO₃ groups"}, {"frequency_cm-1": 656, "symmetry": "Ag", "relative_intensity": null, "raman_active": true, "kinetic_energy": "O 93%", "motion": "bends BO₃ groups"}, {"frequency_cm-1": 675, "symmetry": "Bu (⊥ b)", "relative_intensity": 0, "raman_active": false, "kinetic_energy": "O 75%", "motion": "bends BO₃ groups"}, {"frequency_cm-1": 700, "symmetry": "Au (∥ b)", "relative_intensity": 24, "raman_active": false, "kinetic_energy": "B 75%, O 24%", "motion": "bends BO₃ groups"}, {"frequency_cm-1": 701, "symmetry": "Bg", "relative_intensity": null, "raman_active": true, "kinetic_energy": "B 75%, O 25%", "motion": "bends BO₃ groups"}, {"frequency_cm-1": 920, "symmetry": "Bu (⊥ b)", "relative_intensity": 22, "raman_active": false, "kinetic_energy": "O 82%, B 17%", "motion": "stretches B–O"}, {"frequency_cm-1": 937, "symmetry": "Ag", "relative_intensity": null, "raman_active": true, "kinetic_energy": "O 90%", "motion": "stretches B–O"}, {"frequency_cm-1": 1142, "symmetry": "Bu (⊥ b)", "relative_intensity": 95, "raman_active": false, "kinetic_energy": "B 56%, O 43%", "motion": "stretches B–O antisymmetrically"}, {"frequency_cm-1": 1248, "symmetry": "Ag", "relative_intensity": null, "raman_active": true, "kinetic_energy": "B 60%, O 40%", "motion": "stretches B–O antisymmetrically"}, {"frequency_cm-1": 1432, "symmetry": "Bu (⊥ b)", "relative_intensity": 100, "raman_active": false, "kinetic_energy": "B 74%, O 26%", "motion": "stretches B–O antisymmetrically"}, {"frequency_cm-1": 1449, "symmetry": "Ag", "relative_intensity": null, "raman_active": true, "kinetic_energy": "B 74%, O 25%", "motion": "stretches B–O antisymmetrically"}]}, "ground_state": {"method": "r²SCAN+U", "program": "dft", "energy_above_hull_meV_per_atom": 0, "magnetic_order": "ferromagnetic", "kind_of_order_is_decided_in_this_method": false}, "notes_on_the_results": {"notes": ["The second strongest line, at 1142 cm⁻¹, is 95% as strong as the strongest, so a small error could make them change places.", "The Born charges, as means over directions and each element's atoms, are 2.19 for Mg, 3.63 for Mn, 2.07 for B and −1.79 for O. A line's dipole needn't follow from the mean Born charges, since their principal values run from 0.99 to 2.86 for Mg, from 1.49 to 6.23 for Mn, from 0.87 to 2.91 for B and from −3.18 to −0.87 for O.", "The remaining notes are on the crystal's structure and ground state.", "The magnetic order is undecided, since the lowest states are too close to rank with confidence.", "The gap depends on the order: in r²SCAN+U and on the same k-points, another state, with opposed spins and no net moment, has a gap that is 0.05 eV wider."]}, "run_times": {"this_property": ["r²SCAN+U finite-difference Γ-point phonons with their ground state (14 atoms, 120 k-points, spin-polarised): 2.2 min on 16 vCPUs (AMD EPYC).", "r²SCAN+U single point with Berry-phase polarisation, 29 runs (14 atoms, 600 k-points, spin-polarised): 19 to 55 s each on 16 vCPUs, summing to 17 min.", "HSE06 single point (14 atoms, 36 k-points, spin-polarised): 19 s on 16 vCPUs (AMD EPYC).", "HSE06 DFPT permittivity and Born charges with their ground state (14 atoms, 36 k-points, further k-points of its own for the field's response, spin-polarised): 3.4 min on 16 vCPUs (AMD EPYC).", "Together these used 6.0 vCPU-hours."]}}